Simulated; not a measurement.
{"formula": "Cu2Ga2Se3S", "space_group": "C2", "property": "point defect", "of": {"defect": "Si on Ga's site"}, "method": {"name": "HSE06 supercell at one k-point, with the atoms held where r²SCAN left them after a search in PBEsol, and corrected for its size", "program": "VASP 6.6.1, with our DFT code for the band gap and the permittivities, and pydefect 0.10.1 for the correction", "known_error": "Twenty donors' levels were 0.13 eV from measured ones on average, but the eight deeper than 0.1 eV were 0.3 off and the worst 1.2."}, "notes": ["Charges from +1 to −1 were calculated, in a supercell of 48 atoms whose images lie 10.3 Å apart. There, at one mean-value k-point, away from Γ, VASP relaxed nine defect structures with PBEsol, and then, with r²SCAN, the best at each charge that the defect held. A relaxation stops, often at its first step in the second functional, once it is predicted to gain under 4 meV more in the first or 8 meV in the second, and that gain is counted. One that runs out of steps may have up to 50 meV left. The size correction (after Kumagai and Oba) uses a static permittivity of 11.0 to 11.8 by axis.", "Only the nearest neighbours are listed, so longer bonds may be left out.", "A shallow level's depth isn't the hybrid's own, since the model takes its mass and permittivity from the study in r²SCAN.", "The remaining notes are on the crystal's structure and ground state.", "r²SCAN puts Cu's and Ag's filled d levels too high, so such a compound's gap is typically 0.6 to 1.1 eV too narrow, and can close."], "values": {"host_band_gap_eV": 1.54, "stable_charges": [1, 0], "transition_levels": [{"charges": "+1/0", "above_valence_band_eV": 1.53, "below_conduction_band_eV": 0.01, "kind": "shallow donor"}]}, "structure": {"cell": {"a": 12.236, "b": 5.542, "c": 5.526, "beta": 116.53}, "sites": [["Cu", "4c", 0.1177, 0, 0.8518], ["Ga", "4c", 0.1232, 0.4804, 0.3787], ["Se", "2a", 0, 0.7396, 0], ["Se", "4c", 0.2502, 0.735, 0.7568], ["S", "2b", 0, 0.2409, 0.5]], "relaxed_in": "r²SCAN", "starting_structure": "a calculated one from the Open Quantum Materials Database"}, "ground_state": {"method": "r²SCAN", "program": "our DFT code", "energy_above_hull_meV_per_atom": 4, "magnetic_order": "none"}, "notes_on_the_results": {"notes": ["VASP then ran HSE06 on three of the defect's structures and on the perfect cell, with the atoms held. Those are the states that were stable in r²SCAN or might become so, and the hybrid hasn't tested any other charge. The valence-band top is the perfect cell's highest level, moved by r²SCAN's step from its k-point to the true top, and the gap of 1.5 eV is HSE06's by our DFT code.", "As the Fermi level rises through the gap, the defect's charge goes from +1 to 0. (+1/0) is shallow: no deeper state of its electron was found, and a hydrogen-like model with a calculated band mass of 0.13 free-electron masses binds it by roughly 0.013 eV. No negative state was found to be stable in the gap (though the crossing (+1/−1) lies only 0.19 eV inside the conduction band).", "Counting from the valence-band top, the study from r²SCAN's energies, in the same gap, has (+1/0) shallow, about 0.013 eV from the conduction-band bottom by a hydrogen-like model.", "At a charge of +1, it has 1 S at 2.19 Å and 3 Se at 2.33 Å, where Ga had 1 S at 2.32 Å and 3 Se at 2.42 Å."]}, "run_times": {"this_property": ["Our DFT code, r²SCAN single point (8 atoms, 60 k-points): 14 s on 4 vCPUs (AMD EPYC).", "Our DFT code, HSE06 single point (8 atoms, 5×5×5 k-mesh): 1.7 min on 16 vCPUs (AMD EPYC).", "Our DFT code, r²SCAN single point with band energies (8 atoms, 135 k-points, bands at 4 k-points): 16 s on 4 vCPUs (AMD EPYC).", "Our DFT code, r²SCAN DFPT Γ-point phonons, permittivity and Born charges with their ground state (8 atoms, 245 k-points, further k-points of its own for the field's response): 2.4 min on 16 vCPUs (AMD EPYC).", "pydefect, finite-size charge corrections, 11 runs: 1 to 3 s each on 4 vCPUs (AMD EPYC), summing to 24 s.", "Its runs, timed or not, include those on the perfect crystal, and the semilocal search for the defect's structures."]}}